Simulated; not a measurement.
{"material": "amorphous Y₀.₆Nb₀.₄O₁.₉ on GaAs", "family": "amorphous insulators on silicon, germanium and other cubic channels", "design": {"channel": "GaAs", "host": "Y", "guest": "Nb", "share": 0.4, "nitrogen": 0}, "what": "one cell of amorphous Y₀.₆Nb₀.₄O₁.₉", "formula": "Nb14Y20O65", "method": "Quenched from the melt with the learned potential PET-MAD, which also gave the vibrations, and relaxed with its cell in r²SCAN (our DFT code). The gap with vibrations is from one snapshot, so its difference from the gap at rest is noisy. A gap is at Γ. It passes over one filled level for every 20 anions, and up to as many empty ones that are spread over fewer than ten atoms. The optical permittivity is from r²SCAN in VASP.", "check_against_measurements": {"summary": "This method failed its check, against internal photoemission from one group on 12 channels and photoemission from seven groups on silicon. Between channels, a change in the insulator's conduction edge over the channel's valence edge was 0.68 eV off (root mean square), where 0.5 was allowed and predicting no change gives 0.70. A change of insulator was 0.69 eV off for electrons, against 0.64, and 0.87 for holes, against 0.92. Without silica, both were about twice as far off as predicting no change. Against internal photoemission, the conduction edges of insulators other than silica lay 0.5 eV too low on silicon, on average, and 0.5 eV too high on germanium. Barriers for holes were 0.7 eV too high on average, and Al₂O₃'s and HfO₂'s on silicon 0.9 to 2.3 eV too high. Nine of the alloy channels weren't compared, SiGe among them. The channel's gap, which the barrier for electrons subtracts, is unchecked, as are the density, the permittivity and the bonds.", "properties": {}}, "caveats": ["By our own rule, a cell is partly crystallised if its cations' strongest Bragg peak is over half a perfect crystal's. Glassy ones have 0.15 to 0.4 of it, and some lie between.", "The hybrid's gaps of these glasses can miss those of real films by about 2 eV either way. Silica's is 9.9 eV against a measured 8.9 (Afanas'ev and Stesmans, 2000)."], "quench_ps": 14.1, "partly_crystallised": false, "density_g_cm3": 4.812, "optical_permittivity_zz": 3.945, "gap_ev": {"r2scan": 3.887, "hse06": 4.98, "dielectric_dependent_pbe0": 5.785, "dielectric_dependent_pbe0_with_vibrations": 5.692}, "cations": {"Nb": {"anions_around": 5.929, "median_bond_angstrom": 1.973}, "Y": {"anions_around": 7.05, "median_bond_angstrom": 2.323}}, "largest_force_left_ev_angstrom": 0.057, "structure_from_learned_potential": {"lattice_angstrom": [[11.265, 0.0, 0.0], [0.0, 11.265, 0.0], [0.0, 0.0, 11.265]], "sites_fractional": [["O", 0.1233, 0.6276, 0.8483], ["Nb", 0.747, 0.8618, 0.4856], ["Y", 0.7092, 0.7834, 0.8275], ["O", 0.2753, 0.3644, 0.5034], ["O", 0.1258, 0.8678, 0.9915], ["O", 0.1803, 0.0102, 0.5066], ["O", 0.2621, 0.7422, 0.1364], ["Nb", 0.4881, 0.1888, 0.1744], ["O", 0.7451, 0.7269, 0.0442], ["O", 0.7603, 0.2069, 0.6212], ["Y", 0.5212, 0.9526, 0.001], ["O", 0.9498, 0.3277, 0.7715], ["O", 0.1882, 0.5199, 0.0457], ["O", 0.7339, 0.8697, 0.2805], ["O", 0.1401, 0.3056, 0.9289], ["Y", 0.9591, 0.5237, 0.7548], ["O", 0.9287, 0.1336, 0.8596], ["O", 0.2956, 0.1978, 0.7618], ["Y", 0.9661, 0.6097, 0.3966], ["O", 0.0021, 0.676, 0.0694], ["O", 0.1287, 0.7916, 0.3345], ["Y", 0.2009, 0.5315, 0.579], ["O", 0.8363, 0.6117, 0.2207], ["O", 0.5552, 0.4308, 0.7765], ["Y", 0.8918, 0.2988, 0.9696], ["O", 0.3678, 0.3738, 0.9121], ["O", 0.7717, 0.4375, 0.0633], ["O", 0.0264, 0.0, 0.2501], ["Y", 0.0183, 0.941, 0.4268], ["O", 0.4893, 0.139, 0.3345], ["Nb", 0.1527, 0.6902, 0.0039], ["Y", 0.3941, 0.343, 0.6683], ["O", 0.9662, 0.4754, 0.9549], ["O", 0.2306, 0.1891, 0.3314], ["O", 0.3468, 0.5337, 0.7313], ["O", 0.0164, 0.1731, 0.393], ["O", 0.0929, 0.35, 0.2197], ["Y", 0.7314, 0.4218, 0.262], ["O", 0.5671, 0.3313, 0.5724], ["O", 0.8272, 0.0092, 0.437], ["O", 0.6232, 0.0539, 0.1581], ["Y", 0.7619, 0.0646, 0.7674], ["Nb", 0.9958, 0.9773, 0.9274], ["O", 0.5488, 0.545, 0.9716], ["O", 0.3888, 0.9088, 0.6484], ["Y", 0.4786, 0.7774, 0.5417], ["Nb", 0.6983, 0.7207, 0.2049], ["O", 0.3748, 0.1527, 0.5574], ["Y", 0.6027, 0.1535, 0.492], ["Y", 0.518, 0.9413, 0.2902], ["O", 0.5563, 0.107, 0.7061], ["Nb", 0.6864, 0.3507, 0.6952], ["O", 0.9092, 0.2121, 0.1511], ["O", 0.1546, 0.5545, 0.3793], ["Y", 0.291, 0.1736, 0.9712], ["Y", 0.8896, 0.2793, 0.4854], ["O", 0.1314, 0.0764, 0.8515], ["O", 0.6476, 0.7327, 0.441], ["O", 0.7194, 0.2761, 0.8547], ["O", 0.5911, 0.3189, 0.1651], ["Y", 0.2603, 0.3941, 0.2957], ["Nb", 0.217, 0.1671, 0.4942], ["O", 0.8718, 0.4438, 0.3943], ["Y", 0.5748, 0.3537, 0.9663], ["O", 0.3546, 0.5667, 0.2646], ["Nb", 0.8606, 0.5831, 0.0261], ["O", 0.7347, 0.8846, 0.6515], ["Y", 0.8071, 0.055, 0.2279], ["Nb", 0.0878, 0.2294, 0.7793], ["O", 0.0188, 0.5772, 0.5822], ["Nb", 0.2671, 0.6923, 0.3439], ["Nb", 0.4779, 0.6105, 0.83], ["Nb", 0.0631, 0.1901, 0.2249], ["O", 0.6045, 0.5834, 0.2275], ["O", 0.8965, 0.9888, 0.0522], ["O", 0.0892, 0.2158, 0.6081], ["O", 0.791, 0.4605, 0.6494], ["Nb", 0.2336, 0.4672, 0.8903], ["O", 0.4957, 0.1729, 0.9972], ["O", 0.5846, 0.9539, 0.4742], ["Y", 0.1998, 0.9323, 0.1728], ["O", 0.3826, 0.0141, 0.1479], ["O", 0.152, 0.1136, 0.1005], ["O", 0.3775, 0.0075, 0.878], ["O", 0.7403, 0.2358, 0.3643], ["Nb", 0.4009, 0.0526, 0.7198], ["O", 0.9044, 0.8974, 0.8209], ["O", 0.6727, 0.9597, 0.8906], ["O", 0.5633, 0.6785, 0.7013], ["O", 0.5179, 0.7622, 0.9059], ["O", 0.3172, 0.6692, 0.5056], ["O", 0.3507, 0.2808, 0.1523], ["O", 0.8256, 0.6253, 0.8631], ["Y", 0.4415, 0.6425, 0.1068], ["O", 0.5458, 0.8011, 0.1505], ["O", 0.1599, 0.4099, 0.7388], ["O", 0.3329, 0.6299, 0.9308], ["O", 0.8985, 0.7843, 0.4664], ["O", 0.3811, 0.8192, 0.3522]]}, "structure_after_r2scan": {"lattice_angstrom": [[11.374, 0.174, -0.334], [0.174, 10.896, -0.126], [-0.334, -0.126, 11.482]], "sites_fractional": [["O", 0.1236, 0.6239, 0.8505], ["Nb", 0.7566, 0.8607, 0.4945], ["Y", 0.706, 0.7807, 0.8229], ["O", 0.2757, 0.3705, 0.5126], ["O", 0.12, 0.8689, 0.9862], ["O", 0.1809, 0.0182, 0.524], ["O", 0.2587, 0.7405, 0.1397], ["Nb", 0.4907, 0.2005, 0.1796], ["O", 0.7477, 0.7304, 0.0383], ["O", 0.7442, 0.1934, 0.6262], ["Y", 0.5244, 0.9547, 0.9995], ["O", 0.9504, 0.3023, 0.7842], ["O", 0.1997, 0.5102, 0.0427], ["O", 0.731, 0.86, 0.289], ["O", 0.152, 0.3034, 0.9152], ["Y", 0.961, 0.5151, 0.7569], ["O", 0.9795, 0.0665, 0.7321], ["O", 0.2694, 0.1911, 0.71], ["Y", 0.9564, 0.6015, 0.4065], ["O", 0.0067, 0.6762, 0.0735], ["O", 0.1606, 0.8271, 0.3368], ["Y", 0.1981, 0.5427, 0.5888], ["O", 0.8424, 0.6069, 0.2156], ["O", 0.5631, 0.4344, 0.7844], ["Y", 0.901, 0.2901, 0.9766], ["O", 0.3734, 0.3573, 0.893], ["O", 0.7779, 0.4355, 0.0534], ["O", 0.0017, 0.9967, 0.2376], ["Y", 0.0209, 0.954, 0.4248], ["O", 0.4787, 0.1406, 0.331], ["Nb", 0.1532, 0.6806, 0.0097], ["Y", 0.406, 0.3434, 0.6743], ["O", 0.9731, 0.47, 0.9571], ["O", 0.2007, 0.1935, 0.3484], ["O", 0.3429, 0.5334, 0.7378], ["O", 0.977, 0.166, 0.3805], ["O", 0.0719, 0.3614, 0.2234], ["Y", 0.7473, 0.4122, 0.2499], ["O", 0.5662, 0.3442, 0.5734], ["O", 0.8274, 0.0161, 0.4485], ["O", 0.6165, 0.0529, 0.168], ["Y", 0.7766, 0.0644, 0.7773], ["Nb", 0.0128, 0.9746, 0.8848], ["O", 0.5438, 0.5392, 0.9827], ["O", 0.4408, 0.9156, 0.6541], ["Y", 0.501, 0.7649, 0.5447], ["Nb", 0.7014, 0.7198, 0.1939], ["O", 0.3924, 0.1494, 0.5479], ["Y", 0.5896, 0.1563, 0.4904], ["Y", 0.5085, 0.9373, 0.2843], ["O", 0.5289, 0.1679, 0.7401], ["Nb", 0.6853, 0.3478, 0.6991], ["O", 0.879, 0.2256, 0.164], ["O", 0.1498, 0.5694, 0.3877], ["Y", 0.2832, 0.1682, 0.9939], ["Y", 0.8774, 0.2707, 0.5032], ["O", 0.1505, 0.0799, 0.8625], ["O", 0.6755, 0.7159, 0.4721], ["O", 0.7316, 0.2682, 0.8559], ["O", 0.5875, 0.3321, 0.1606], ["Y", 0.2451, 0.3937, 0.3037], ["Nb", 0.2255, 0.1764, 0.5118], ["O", 0.8689, 0.4323, 0.4008], ["Y", 0.5778, 0.3407, 0.9591], ["O", 0.3478, 0.5578, 0.2759], ["Nb", 0.8659, 0.5814, 0.0231], ["O", 0.7389, 0.8894, 0.6553], ["Y", 0.7948, 0.0715, 0.2626], ["Nb", 0.0913, 0.215, 0.759], ["O", 0.0127, 0.5758, 0.589], ["Nb", 0.2736, 0.696, 0.3578], ["Nb", 0.4768, 0.6121, 0.8416], ["Nb", 0.0397, 0.197, 0.2328], ["O", 0.614, 0.5836, 0.2304], ["O", 0.9083, 0.0841, 0.9513], ["O", 0.0765, 0.237, 0.5874], ["O", 0.7991, 0.4411, 0.6486], ["Nb", 0.2363, 0.46, 0.8825], ["O", 0.4885, 0.1713, 0.0108], ["O", 0.5934, 0.9498, 0.4644], ["Y", 0.1835, 0.9358, 0.1684], ["O", 0.3681, 0.0128, 0.14], ["O", 0.1323, 0.1288, 0.111], ["O", 0.3763, 0.0189, 0.8731], ["O", 0.7221, 0.2328, 0.3672], ["Nb", 0.404, 0.0613, 0.7226], ["O", 0.901, 0.8674, 0.8314], ["O", 0.6665, 0.9661, 0.8849], ["O", 0.5619, 0.6679, 0.7101], ["O", 0.5192, 0.7674, 0.9028], ["O", 0.3184, 0.6799, 0.5188], ["O", 0.3435, 0.2855, 0.1633], ["O", 0.8229, 0.6152, 0.8618], ["Y", 0.436, 0.6279, 0.1233], ["O", 0.5435, 0.7969, 0.1414], ["O", 0.1476, 0.4145, 0.7358], ["O", 0.3348, 0.6309, 0.9377], ["O", 0.9141, 0.7926, 0.4644], ["O", 0.4144, 0.7879, 0.3552]]}, "run_times": ["r²SCAN and HSE06 on the channel's crystal in our DFT code (8 atoms): 46 s on 16 vCPUs (Intel Xeon).", "melt, quench and vibrations of the glass with PET-MAD, 6 runs (99 atoms): 999 to 1,893 s each on 4 vCPUs (AMD EPYC, Intel Xeon).", "r²SCAN relaxation of the glass in our DFT code, 6 runs (99 atoms): 93 to 601 s each on 16 vCPUs (AMD EPYC, Intel Xeon).", "levels of the glass in our DFT code, once with HSE06 and twice with dielectric-dependent PBE0, 6 runs (99 atoms): 321 to 788 s each on 16 vCPUs (AMD EPYC, Intel Xeon).", "melt and quench of the insulator on the channel with PET-MAD, 10 runs (222 atoms): 497 to 1,052 s each on 16 vCPUs (AMD EPYC, Intel Xeon).", "r²SCAN relaxation of the stack in our DFT code, 10 runs (222 atoms): 207 to 585 s each on 16 vCPUs (AMD EPYC, Intel Xeon)."]}